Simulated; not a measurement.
{"formula": "YTi4Co5", "space_group": "P4/mmm", "property": "magnetocrystalline anisotropy and orbital moments", "method": {"name": "r²SCAN with spin–orbit coupling, in the projected form, by second variation, summed by tetrahedra", "program": "dft", "known_error": "On 20 ferromagnetic metals in our tests, given their measured structures and orders, it had the measured easy direction for 16 and the anisotropy constant within a factor of two for 10, but another order can reverse its sign. r²SCAN has no unique form for spins that can tilt. On 60 random magnets with small cells, in the DFT code but with smearing, older PAW data and coarser k-meshes, the spin–orbit part in its multicollinear form, which we trust less, differed from the projected form's by a median of 21%, and had the other sign for 6. In the projected form, second variation came within 10% of self-consistent runs for 56 of the 58 of those that had both."}, "notes": ["The anisotropy is for 0 K, and includes the dipolar energy. We haven't tested the orbital moments against measurements.", "An element's sites are numbered as they come in the structure.", "The remaining notes are on the crystal's structure and ground state.", "r²SCAN puts the magnetic metals Cr, Fe and Co too low in energy beside many of their compounds, so one that has been made can seem unstable, most of all where that element is among its competing phases.", "r²SCAN can give a metal moments that are too large, or that the real one lacks, and can choose the wrong order."], "caution": "The crystal's structure or ground state is in some doubt; see the notes after the results.", "structure": {"cell": {"a": 3.045, "c": 15.517}, "sites": [["Y", "1a", 0, 0, 0], ["Ti", "2g", 0, 0, 0.2125], ["Ti", "2g", 0, 0, 0.4046], ["Co", "1d", 0.5, 0.5, 0.5], ["Co", "2h", 0.5, 0.5, 0.1283], ["Co", "2h", 0.5, 0.5, 0.3112]], "relaxed_in": "r²SCAN", "starting_structure": "a calculated one from the Alexandria database"}, "values": {"anisotropy_constant_MJ_per_m3": -0.27, "anisotropy_energy_meV_per_magnetic_atom": -0.048, "easy_plane_at_right_angles_to": "c", "direction_is_clear_of_the_k_point_error": true, "field_that_turns_it_out_of_the_plane_T": 2.0, "spin_magnetisation_T": 0.33, "orbital_moments_μB": {"spins along c": {"Y": -0.007, "Ti1": -0.011, "Ti2": -0.014, "Co1": 0.045, "Co2": 0.044, "Co3": 0.044}, "spins along a": {"Y": -0.004, "Ti1": -0.014, "Ti2": -0.014, "Co1": 0.046, "Co2": 0.051, "Co3": 0.045}}}, "ground_state": {"method": "r²SCAN", "program": "dft", "energy_above_hull_meV_per_atom": 32, "magnetic_order": "ferromagnetic", "kind_of_order_is_decided_in_this_method": false}, "notes_on_the_results": {"notes": ["Spin–orbit coupling is added to the collinear state by second variation. In r²SCAN the spin moments within atomic spheres are Y −0.14, Ti1 −0.34, Ti2 −0.34, Co1 1.48, Co2 1.32, Co3 1.41 μB. The magnetic atoms are taken to be those of Co1, Co2 and Co3.", "The spins lie in the plane at right angles to c. Along c they cost 0.048 meV per magnetic atom more, so K = −0.267 MJ/m³, to within about 0.004 from the k-points and how they are summed.", "In meV per magnetic atom, the energy along a less that along c is made of −0.049 from spin–orbit coupling in second variation with smearing, +0.000 from removing the smearing and +0.001 from the dipolar fields between the atoms (without a sample's shape). Half the change in each element's spin–orbit energy is Y −0.003, Ti +0.001, Co −0.046. That splits what two elements cause together equally between them, and would add up to the first part if second order were exact.", "Orbital moments are means over a site's atoms, projected on orthogonalised (Löwdin) atomic orbitals, in second variation, and positive where parallel to the atom's spin.", "As a magnet it has no easy axis, and so no magnetic hardness.", "The dipolar part is summed over the spin density of the run without spin–orbit coupling. It leaves out each atom's field on itself, taking an atom to be all the points that lie nearest to it. With touching spheres as the atoms, it would be +0.002 meV per magnetic atom, in place of +0.001.", "In its projected form, r²SCAN sees the spin density only along the direction that is being tested, so a tilt of the spins away from that direction has no exchange field.", "The finest k-mesh has 2,304 points. The directions' energies are summed on it by tetrahedra, which have no smearing but converge more slowly with the k-mesh. The density, the spin and orbital moments and the elements' shares have a Gaussian smearing of 0.1 eV. The PAW data and the cutoff, of 561 eV, are the defaults of the DFT code.", "The remaining notes are on the crystal's structure and ground state.", "The magnetic order is undecided, since the lowest states are too close to rank with confidence."]}, "run_times": {"this_property": ["r²SCAN single point (10 atoms, 288 k-points, spin-polarised): 31 s on 4 vCPUs (Intel Xeon).", "NumPy and SciPy, dipolar sum over the spin density: 6 s on 4 vCPUs (Intel Xeon).", "r²SCAN single point with force-theorem magnetic anisotropy, continued from the converged state (10 atoms, 288 k-points, 2,304-point k-mesh for the non-self-consistent bands, spin-polarised): 4.5 min on 4 vCPUs (Intel Xeon).", "Together these used 20 vCPU-minutes."]}}